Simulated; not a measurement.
{"material": "amorphous LuYO₃ on 4H-SiC", "family": "amorphous insulators on GaN and silicon carbide", "design": {"channel": "4H-SiC", "host": "Y", "guest": "Lu", "share": 0.5, "nitrogen": 0}, "what": "one cell of amorphous LuYO₃", "formula": "Lu20Y20O60", "method": "Quenched from the melt with the learned potential PET-MAD, which also gave the vibrations, and relaxed with its cell in r²SCAN (our DFT code). The gap with vibrations is from one snapshot, so its difference from the gap at rest is noisy. A gap is at Γ. It passes over one filled level for every 20 anions, and up to as many empty ones that are spread over fewer than ten atoms. The optical permittivity is from r²SCAN in VASP.", "check_against_measurements": {"summary": "Barriers for holes were compared with 18 photoemission values from three groups, mostly of simple oxides on GaN. A change of insulator within one group's values was 0.63 eV off, against 1.03 eV for predicting no change, but among the metal oxides alone it was hardly better than predicting no change. Barriers for electrons failed the same check (1.6 eV off, no better than no change), and oxynitrides, the interface's own dipole and the other properties are unchecked.", "properties": {"barrier for holes": {"bar": "missed, with an error in a change of 0.63 eV, where 0.5 was allowed and predicting no change gives 1.03", "least_change_taken_as_resolved": "0.65 eV"}}, "failed": {"barrier for electrons": "an error in a change of 1.63 eV, against a bar of 0.50 and 1.60 for predicting no change"}}, "known_limit": "Against 12 measured cases on GaN and SiC, ten of this method's conduction edges were within about 0.8 eV, as often high as low. MgO's was about 3 eV too low, and that of an oxide of Al and Ti 1.5 eV too high. So a change in the barrier for electrons between insulators was no better than predicting none.", "caveats": ["By our own rule, a cell is partly crystallised if its cations' strongest Bragg peak is over half a perfect crystal's. Glassy ones have 0.15 to 0.4 of it, and some lie between.", "The hybrid's gaps of these glasses can miss those of real films by about 2 eV either way. Silica's is 9.9 eV against a measured 8.9 (Afanas'ev and Stesmans, 2000), and MgO's barriers on GaN are 2.3 eV for holes and 0.1 for electrons, against a measured 1.2 and 2.8 (Supardan and colleagues, 2019)."], "quench_ps": 14.7, "partly_crystallised": false, "density_g_cm3": 7.154, "optical_permittivity_zz": 3.747, "gap_ev": {"r2scan": 3.886, "hse06": 4.961, "dielectric_dependent_pbe0": 5.846, "dielectric_dependent_pbe0_with_vibrations": 5.534}, "cations": {"Lu": {"anions_around": 5.95, "median_bond_angstrom": 2.226}, "Y": {"anions_around": 6.05, "median_bond_angstrom": 2.275}}, "largest_force_left_ev_angstrom": 0.02, "structure_from_learned_potential": {"lattice_angstrom": [[11.273, 0.0, 0.0], [0.0, 11.273, 0.0], [0.0, 0.0, 11.273]], "sites_fractional": [["O", 0.6756, 0.5774, 0.7133], ["Lu", 0.2249, 0.2399, 0.8472], ["Lu", 0.4972, 0.8225, 0.687], ["O", 0.7806, 0.5896, 0.5039], ["Lu", 0.2119, 0.9097, 0.8976], ["O", 0.7095, 0.1572, 0.2842], ["Y", 0.0433, 0.4853, 0.7772], ["Lu", 0.757, 0.4214, 0.6147], ["O", 0.8508, 0.8937, 0.0841], ["Y", 0.5353, 0.9499, 0.4038], ["Y", 0.6781, 0.0154, 0.1638], ["O", 0.8509, 0.3537, 0.4698], ["O", 0.1015, 0.4846, 0.4975], ["O", 0.5082, 0.0832, 0.5442], ["O", 0.3752, 0.7113, 0.1767], ["Lu", 0.1621, 0.0817, 0.3537], ["O", 0.5647, 0.2682, 0.8749], ["O", 0.9261, 0.7776, 0.3314], ["Lu", 0.3635, 0.0904, 0.1471], ["O", 0.9745, 0.6571, 0.7254], ["O", 0.6343, 0.628, 0.3167], ["Lu", 0.6974, 0.2828, 0.1336], ["O", 0.7604, 0.4203, 0.9971], ["O", 0.9616, 0.8616, 0.586], ["O", 0.0849, 0.2545, 0.3477], ["O", 0.2064, 0.5963, 0.7277], ["O", 0.0327, 0.5723, 0.9598], ["O", 0.2976, 0.7342, 0.9387], ["O", 0.8751, 0.5769, 0.2242], ["Y", 0.7568, 0.9417, 0.9002], ["Y", 0.7607, 0.7365, 0.2202], ["Y", 0.0427, 0.6133, 0.354], ["O", 0.3662, 0.1515, 0.7535], ["O", 0.7911, 0.7566, 0.8561], ["O", 0.1515, 0.7476, 0.2526], ["O", 0.8715, 0.3964, 0.762], ["Y", 0.4798, 0.3073, 0.6838], ["O", 0.1148, 0.316, 0.7187], ["Lu", 0.3176, 0.7697, 0.3562], ["Y", 0.1252, 0.7633, 0.649], ["O", 0.9776, 0.0211, 0.3299], ["O", 0.3573, 0.3955, 0.8284], ["O", 0.3238, 0.3397, 0.5374], ["Y", 0.8849, 0.2017, 0.3647], ["Lu", 0.6891, 0.0727, 0.632], ["O", 0.1474, 0.0487, 0.1591], ["Y", 0.6628, 0.602, 0.9104], ["Y", 0.0072, 0.1269, 0.033], ["Lu", 0.8559, 0.9159, 0.4411], ["O", 0.1434, 0.1019, 0.5594], ["Y", 0.7599, 0.4685, 0.3401], ["Y", 0.2838, 0.5412, 0.5507], ["O", 0.3616, 0.9845, 0.9834], ["Lu", 0.5021, 0.5707, 0.1886], ["O", 0.692, 0.8684, 0.5782], ["O", 0.8562, 0.0844, 0.5352], ["Y", 0.4408, 0.3547, 0.3634], ["Y", 0.1986, 0.6548, 0.0913], ["O", 0.7062, 0.8993, 0.318], ["O", 0.6735, 0.2566, 0.6764], ["O", 0.2913, 0.2374, 0.029], ["O", 0.4706, 0.7924, 0.4838], ["Y", 0.4684, 0.8135, 0.0314], ["Lu", 0.9917, 0.0328, 0.6803], ["O", 0.5911, 0.9831, 0.7706], ["O", 0.4906, 0.5328, 0.986], ["Lu", 0.3236, 0.0422, 0.5949], ["O", 0.3627, 0.4242, 0.1771], ["Lu", 0.1318, 0.3052, 0.5314], ["Lu", 0.9409, 0.4546, 0.0916], ["Y", 0.0224, 0.8821, 0.1955], ["Lu", 0.375, 0.5969, 0.8298], ["Lu", 0.1947, 0.3292, 0.1858], ["Lu", 0.4977, 0.0877, 0.8979], ["O", 0.0563, 0.305, 0.0393], ["O", 0.4855, 0.9571, 0.2164], ["O", 0.6011, 0.9576, 0.998], ["O", 0.6281, 0.7007, 0.0828], ["Lu", 0.4423, 0.3512, 0.0049], ["O", 0.5261, 0.1799, 0.0896], ["O", 0.0544, 0.8773, 0.7939], ["Y", 0.7657, 0.2679, 0.8548], ["O", 0.3049, 0.96, 0.4107], ["O", 0.5967, 0.4012, 0.2408], ["O", 0.3067, 0.8875, 0.7043], ["O", 0.403, 0.556, 0.3889], ["Lu", 0.9728, 0.742, 0.9014], ["O", 0.1937, 0.7028, 0.4795], ["O", 0.0956, 0.8176, 0.0255], ["O", 0.7992, 0.1424, 0.0206], ["O", 0.4348, 0.6283, 0.652], ["Y", 0.5673, 0.6123, 0.502], ["O", 0.3156, 0.2057, 0.295], ["O", 0.5733, 0.413, 0.5143], ["Y", 0.8062, 0.7163, 0.6513], ["O", 0.1097, 0.5028, 0.1976], ["O", 0.8574, 0.3354, 0.2183], ["O", 0.1075, 0.0885, 0.8747], ["O", 0.8328, 0.0761, 0.7795], ["O", 0.5216, 0.7366, 0.8513]]}, "structure_after_r2scan": {"lattice_angstrom": [[11.344, -0.32, -0.144], [-0.32, 11.528, 0.356], [-0.144, 0.356, 11.093]], "sites_fractional": [["O", 0.6369, 0.4426, 0.7742], ["Lu", 0.2462, 0.2366, 0.8178], ["Lu", 0.4956, 0.8289, 0.6514], ["O", 0.7595, 0.6046, 0.547], ["Lu", 0.2374, 0.9125, 0.8809], ["O", 0.6972, 0.1274, 0.2741], ["Y", 0.0527, 0.4961, 0.7892], ["Lu", 0.7623, 0.4342, 0.6271], ["O", 0.8686, 0.864, 0.0589], ["Y", 0.5673, 0.9654, 0.3689], ["Y", 0.7739, 0.0238, 0.1347], ["O", 0.8287, 0.35, 0.4836], ["O", 0.1034, 0.4837, 0.493], ["O", 0.5172, 0.0438, 0.5344], ["O", 0.3754, 0.7147, 0.1843], ["Lu", 0.1309, 0.0893, 0.362], ["O", 0.5749, 0.2526, 0.9684], ["O", 0.9317, 0.7858, 0.3249], ["Lu", 0.3358, 0.0997, 0.1543], ["O", 0.9866, 0.6623, 0.7179], ["O", 0.6398, 0.6293, 0.3068], ["Lu", 0.6551, 0.2773, 0.1525], ["O", 0.7586, 0.4336, 0.0131], ["O", 0.9748, 0.8637, 0.5657], ["O", 0.0571, 0.2606, 0.3595], ["O", 0.2195, 0.6022, 0.7283], ["O", 0.0382, 0.5872, 0.968], ["O", 0.3284, 0.7507, 0.9362], ["O", 0.8748, 0.578, 0.2385], ["Y", 0.6992, 0.856, 0.8957], ["Y", 0.7693, 0.7337, 0.2032], ["Y", 0.0461, 0.6217, 0.3557], ["O", 0.3884, 0.1565, 0.7385], ["O", 0.7991, 0.703, 0.8553], ["O", 0.152, 0.7528, 0.2427], ["O", 0.883, 0.3989, 0.7719], ["Y", 0.4959, 0.3334, 0.6843], ["O", 0.1212, 0.3342, 0.7255], ["Lu", 0.3148, 0.8072, 0.3446], ["Y", 0.1404, 0.7661, 0.6357], ["O", 0.9417, 0.0353, 0.2869], ["O", 0.3719, 0.3943, 0.8236], ["O", 0.3237, 0.3416, 0.54], ["Y", 0.8668, 0.2105, 0.3723], ["Lu", 0.6977, 0.0467, 0.6415], ["O", 0.1413, 0.0531, 0.1612], ["Y", 0.6589, 0.5711, 0.9143], ["Y", 0.0466, 0.1564, 0.0133], ["Lu", 0.8557, 0.918, 0.4219], ["O", 0.1437, 0.1111, 0.5674], ["Y", 0.7454, 0.4679, 0.3469], ["Y", 0.2872, 0.5416, 0.5439], ["O", 0.3746, 0.0085, 0.9805], ["Lu", 0.4908, 0.576, 0.1902], ["O", 0.6959, 0.872, 0.5495], ["O", 0.8606, 0.0792, 0.5356], ["Y", 0.4288, 0.3449, 0.3535], ["Y", 0.203, 0.6609, 0.09], ["O", 0.7143, 0.8904, 0.282], ["O", 0.6511, 0.2005, 0.7362], ["O", 0.2602, 0.2363, 0.0147], ["O", 0.477, 0.801, 0.4529], ["Y", 0.4668, 0.8468, 0.0658], ["Lu", 0.9976, 0.0147, 0.6841], ["O", 0.5788, 0.957, 0.7713], ["O", 0.4812, 0.5333, 0.9937], ["Lu", 0.3304, 0.0498, 0.5791], ["O", 0.3418, 0.4338, 0.1759], ["Lu", 0.1322, 0.307, 0.5388], ["Lu", 0.9296, 0.4625, 0.1062], ["Y", 0.0348, 0.884, 0.1786], ["Lu", 0.39, 0.609, 0.8263], ["Lu", 0.1702, 0.3492, 0.2086], ["Lu", 0.5236, 0.0931, 0.8769], ["O", 0.0468, 0.3304, 0.0646], ["O", 0.4275, 0.9466, 0.2288], ["O", 0.6226, 0.9814, 0.0153], ["O", 0.6236, 0.7251, 0.062], ["Lu", 0.4187, 0.3531, 0.0205], ["O", 0.4702, 0.228, 0.1819], ["O", 0.0808, 0.8706, 0.7799], ["Y", 0.7567, 0.2951, 0.8812], ["O", 0.2575, 0.964, 0.4191], ["O", 0.5873, 0.4132, 0.2432], ["O", 0.3163, 0.8902, 0.6887], ["O", 0.4122, 0.5386, 0.3851], ["Lu", 0.9793, 0.7533, 0.9015], ["O", 0.2064, 0.7012, 0.4721], ["O", 0.1197, 0.8257, 0.016], ["O", 0.8488, 0.1612, 0.0069], ["O", 0.4424, 0.6306, 0.6373], ["Y", 0.5634, 0.6222, 0.4841], ["O", 0.2759, 0.2091, 0.3106], ["O", 0.5864, 0.4128, 0.5173], ["Y", 0.8259, 0.749, 0.6552], ["O", 0.1045, 0.5174, 0.2109], ["O", 0.8239, 0.3429, 0.2323], ["O", 0.1146, 0.0891, 0.8494], ["O", 0.8291, 0.9446, 0.7618], ["O", 0.5612, 0.7244, 0.81]]}, "run_times": ["r²SCAN and HSE06 on the channel's crystal in our DFT code (8 atoms): 8 s on 16 vCPUs (Intel Xeon).", "melt, quench and vibrations of the glass with PET-MAD, 6 runs (100 atoms): 643 to 2,662 s each on 4 vCPUs (AMD EPYC, Intel Xeon).", "r²SCAN relaxation of the glass in our DFT code, 6 runs (100 atoms): 148 to 822 s each on 16 vCPUs (AMD EPYC, Intel Xeon).", "levels of the glass in our DFT code, once with HSE06 and twice with dielectric-dependent PBE0, 6 runs (100 atoms): 433 to 948 s each on 16 vCPUs (AMD EPYC, Intel Xeon).", "melt and quench of the insulator on the channel with PET-MAD, 10 runs (270 atoms): 954 to 1,884 s each on 16 vCPUs (AMD EPYC).", "r²SCAN relaxation of the stack in our DFT code, 10 runs (366 atoms): 256 to 1,182 s each on 16 vCPUs (AMD EPYC, Intel Xeon)."]}